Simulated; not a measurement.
{"molecule": "PtMe2(cod)", "what": "The cross section and rate for the ionisation of (1,5-cyclooctadiene)dimethylplatinum by electrons, with its polarisability, in the gas", "formula": "C10H18Pt", "ligands": {"Me": "methyl", "cod": "1,5-cyclooctadiene"}, "about": "Each species is calculated as one molecule in vacuum, in its lowest form found. Molecules are chosen to fill series, and some have never been made.", "series": ["The ions of PtMeₙ(cod), in the gas"], "method": {"structure": "The lowest form found of the neutral, a singlet, from starts that the learned potential OrbMol-v2 proposed. It was relaxed in ωB97X-D3(BJ), in PySCF.", "cross_section": "The binary-encounter-Bethe (BEB) model of Kim and Rudd (Phys. Rev. A 50, 3954), a formula with no fitted constant, on the binding and kinetic energies of Hartree–Fock orbitals from PySCF 2.15.1. Those are in def2-TZVP. The level with the largest share (92%) of the orbital that ωB97X-D3(BJ)'s ion lacks is moved to ωB97M-V's vertical ionisation energy, as is any that lies above that, and the others keep Hartree–Fock's energies, which are often too deep. The rates depend strongly on those levels, so they're rougher than the peak. It's the total over all the ions that a collision gives, but leaves out excitation followed by autoionisation. Orbitals of like energies are listed together. Atoms beyond Ne have that basis uncontracted, and SBKJC core potentials, after Huo and Kim (Chem. Phys. Lett. 319, 576). Ionisation from those cores is left out.", "on_G₀W₀'s_levels": "The same sum, on ωB97X-D3(BJ)'s orbitals in that basis, with their binding energies from PySCF's G₀W₀ (density-fitted, by analytic continuation), and with no level moved. Each estimates a band of the photoelectron spectrum, without spin–orbit coupling, though beyond about 20 eV a real band often breaks up into satellites. Levels that DFT puts deeper than 40 eV only keep DFT's energies, and are marked so. A level's make-up is Löwdin's, in the free atoms' orbitals.", "dipole_and_polarisability": "ωB97M-V without its VV10 term, in PySCF, with all electrons in x2c-TZVPPall and diffuse functions. The polarisability is the electronic part alone, from the dipole in small static fields."}, "checks_against_measurements": ["On 1 measured peak cross section of a transition metal's compound, BEB on Hartree–Fock's levels is off by 0.30 Å² (2.0%), but that is too few to judge. BEB on G₀W₀'s levels is off by 9.7%.", "The rates, and the cross sections away from the peak, aren't checked.", "On 23 measured first photoelectron bands of transition metals' compounds (mostly closed shells), G₀W₀ is off by a mean of 0.25 eV (2.6%) and at most 0.7 eV, which passes the limit of 5% that was set beforehand. Their deeper levels aren't checked.", "On 16 measured polarisabilities (of hydrides, halides, three metallocenes and OsO4), ωB97M-V is off by a mean of 0.31 Å³ (3.6%), which passes the limit of 6% that was set beforehand, as do its trends. It had no case like this one, so this counts as unchecked."], "vertical_ionisation_energy_eV": {"ωB97M-V": 7.82, "PBE0-D3(BJ)": 7.72, "r²SCAN-D4": 7.63, "B2GP-PLYP-D3(BJ)": 7.98}, "Hartree–Fock_orbitals_[binding_eV,kinetic_eV,electrons]": [[8.6, 36.7, 2, "moved to the ionisation energy"], [9.4, 33.9, 2], [10.5, 53.3, 6], [11.0, 58.9, 2], [12.2, 39.4, 2], [12.7, 38.5, 2], [13.0, 35.0, 4], [13.1, 27.5, 2], [13.6, 29.8, 2], [14.1, 30.9, 8], [14.7, 33.0, 2], [15.1, 30.3, 2], [16.2, 34.3, 2], [16.4, 27.9, 4], [17.6, 27.8, 4], [18.9, 27.9, 2], [19.7, 28.7, 2], [21.0, 35.4, 2], [22.7, 36.7, 2], [23.5, 34.0, 2], [24.0, 32.6, 2], [25.3, 37.3, 2], [26.3, 37.7, 2], [29.1, 38.2, 4], [31.1, 35.5, 2], [70.2, 63.8, 6], [120.3, 49.0, 2], [305.7, 435.9, 20]], "BEB_cross_section_Å²": {"8 eV": 0.0363, "10 eV": 0.561, "12 eV": 1.71, "15 eV": 4.67, "20 eV": 11.2, "30 eV": 21.0, "50 eV": 29.3, "70 eV": 31.1, "100 eV": 30.3, "200 eV": 24.1, "500 eV": 14.2, "1000 eV": 8.62}, "its_peak": {"eV": 75, "Å²": 31.1}, "BEB_rate_coefficient_for_Maxwellian_electrons_m³_per_s": {"kT = 2 eV": {"value": 9.9e-16, "with_the_methods'_highest_and_lowest_ionisation_energies": [9.5e-16, 1.1e-15]}, "kT = 3 eV": {"value": 7e-15, "with_the_methods'_highest_and_lowest_ionisation_energies": [6.8e-15, 7.2e-15]}, "kT = 5 eV": {"value": 4.2e-14, "with_the_methods'_highest_and_lowest_ionisation_energies": [4.2e-14, 4.3e-14]}, "kT = 10 eV": {"value": 2.1e-13, "with_the_methods'_highest_and_lowest_ionisation_energies": [2.1e-13, 2.2e-13]}}, "on_G₀W₀'s_levels": {"G₀W₀_levels_[binding_eV,kinetic_eV,electrons,make-up]": [[7.9, 40.0, 2, "56% C 2p, 26% Pt 5d"], [8.8, 57.2, 2, "76% Pt 5d"], [9.0, 35.6, 2, "82% C 2p"], [9.0, 55.8, 4, "72% Pt 5d"], [9.2, 49.1, 2, "52% Pt 5d, 36% C 2p"], [11.3, 38.4, 2, "54% C 2p, 32% H 1s"], [11.7, 36.5, 6, "70% C 2p, 20% H 1s"], [12.3, 28.4, 2, "60% C 2p, 38% H 1s"], [12.6, 29.5, 2, "55% C 2p, 33% H 1s"], [12.9, 33.3, 4, "60% C 2p, 30% H 1s"], [13.1, 30.1, 4, "61% C 2p, 30% H 1s"], [13.2, 34.8, 2, "68% C 2p"], [13.7, 29.8, 2, "59% C 2p, 27% H 1s"], [14.5, 34.4, 2, "86% C 2p"], [14.8, 29.0, 2, "71% C 2p, 23% H 1s"], [15.1, 28.1, 2, "67% C 2p, 27% H 1s"], [15.8, 28.5, 4, "67% C 2p, 24% H 1s"], [16.9, 29.1, 2, "54% C 2p, 28% H 1s"], [17.6, 27.1, 2, "57% C 2p, 27% H 1s"], [18.5, 36.0, 2, "47% C 2p, 28% C 2s"], [19.9, 37.5, 2, "42% C 2p, 31% C 2s"], [20.8, 34.4, 4, "52% C 2s, 40% H 1s"], [21.9, 38.2, 2, "45% C 2s, 33% C 2p"], [22.6, 38.2, 2, "45% C 2s, 33% C 2p"], [24.8, 39.1, 4, "63% C 2s"], [26.4, 35.8, 2, "68% C 2s"], [62.8, 64.5, 6, "98% Pt 5p", "DFT's"], [108.7, 50.3, 2, "96% Pt 5s", "DFT's"], [279.7, 435.5, 20, "99% C 1s", "DFT's"]], "BEB_cross_section_Å²": {"8 eV": 0.0163, "10 eV": 1.05, "12 eV": 2.87, "15 eV": 7.3, "20 eV": 15.4, "30 eV": 26.7, "50 eV": 35.3, "70 eV": 36.8, "100 eV": 35.4, "200 eV": 27.8, "500 eV": 16.2, "1000 eV": 9.77}, "its_peak": {"eV": 70, "Å²": 36.8}, "BEB_rate_coefficient_for_Maxwellian_electrons_m³_per_s": {"kT = 2 eV": 1.6e-15, "kT = 3 eV": 1e-14, "kT = 5 eV": 5.9e-14, "kT = 10 eV": 2.8e-13}, "agreement": "Its first level, at 7.91 eV, is within 1% of ωB97M-V's vertical ionisation energy without its spin–orbit shift. Its peak is 18% above that on Hartree–Fock's levels, and its rate at kT = 3 eV is 50% above theirs."}, "in_ωB97M-V": {"dipole_moment_D": 3.97, "mean_polarisability_Å³": 22.8}, "atoms_in_ωB97X-D3(BJ)_Å": "Pt 0.000 0.000 0.000; C 1.462 0.281 -1.421; H 2.068 1.162 -1.146; H 2.145 -0.583 -1.506; H 1.037 0.481 -2.418; C -0.979 1.579 -0.885; H -0.290 2.396 -1.154; H -1.777 1.998 -0.247; H -1.447 1.231 -1.823; C -0.377 -0.505 3.049; C 1.119 -0.675 2.721; C 1.395 -1.117 1.299; C 0.669 -2.052 0.576; C -0.497 -2.860 1.125; C -1.867 -2.209 0.858; C -1.867 -0.698 0.954; C -1.185 0.062 1.892; H -0.473 0.175 3.910; H -0.817 -1.459 3.374; H 1.626 0.292 2.862; H 1.589 -1.377 3.434; H 2.386 -0.849 0.918; H 1.127 -2.433 -0.342; H -0.350 -3.035 2.201; H -0.483 -3.856 0.658; H -2.629 -2.632 1.539; H -2.191 -2.468 -0.162; H -2.658 -0.200 0.384; H -1.468 1.116 1.976", "run_times": ["ωB97X-D3(BJ) relaxations of a neutral species, with its vibrations, and its single points in four functionals and with spin–orbit coupling, and its ions at that structure, its Hartree–Fock orbitals and its dipole in small fields, in PySCF (29 atoms): 1,625 s on 16 vCPUs (Intel Xeon).", "ωB97X-D3(BJ) single points of a neutral and its cation, with the neutral's Hartree–Fock orbitals and G0W0 levels, in PySCF (29 atoms): 392 s on 16 vCPUs (AMD EPYC)."]}